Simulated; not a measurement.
{"formula": "Ba4Au3Sn", "space_group": "Pmm2", "property": "orbital make-up of the electronic states", "method": {"name": "r²SCAN, with Löwdin's projections of the states", "program": "our DFT code", "known_error": "In our tests on 61 crystals, our DFT code and VASP agreed within 0.05 eV on a centre and 1 point on a share nine times in ten, but another choice of orbitals often changes a share by 10 to 60% of itself, and typically moves a centre by 0.1 eV, or by 0.3 for an early metal's d and 0.7 for a metal's p."}, "notes": ["Our DFT code projects the states on free atoms' orbitals, made orthogonal by Löwdin's method, and our own script averages over energy, so counts and shares are approximate.", "A shell's centre is the mean energy of the middle 80% of its filled states, over all its element's atoms, and its marks are the means around their 10% and 90% points. Its count includes its share of the bonds, so a formally empty shell has one too.", "Energies are from the Fermi level, and states are counted down to −12 eV, or −17 for Ba 5p, Sn 5s and Sn 5p. A shell may have gaps between its marks, so its centre is a mean and needn't be a level. Weight in a distant band can pull a mark far out, and the centre too.", "Densities of states are of both spins, and are converged to about 5%, except beside narrow peaks and in dips. Those at the Fermi level are averaged over about 0.1 eV, so beside a steep edge they take in its tail.", "The rest of the states lies in shells that aren't named, such as most elements' outer s, or in no orbital, as between the atoms. Most metals' empty p shells aren't projected on, so their neighbours' counts and shares take in part of that weight.", "The empty d shell of Ba is projected on for the shares, and not for the counts.", "The d shell of Ba is wide enough to take in part of the neighbours' states, so its weight at the Fermi level can be too high.", "These states are calculated without spin–orbit coupling, which would split Au 5d, Ba 5p and Sn 5p."], "structure": {"cell": {"a": 4.78, "b": 4.908, "c": 12.05}, "sites": [["Ba", "1a", 0, 0, 0], ["Ba", "1b", 0, 0.5, 0.2834], ["Ba", "1c", 0.5, 0, 0.5023], ["Ba", "1d", 0.5, 0.5, 0.7735], ["Au", "1a", 0, 0, 0.709], ["Au", "1b", 0, 0.5, 0.5669], ["Au", "1c", 0.5, 0, 0.212], ["Sn", "1d", 0.5, 0.5, 0.073]], "relaxed_in": "r²SCAN", "starting_structure": "a calculated one from the Alexandria database"}, "values": {"filled_shells": {"Ba 5p": {"electrons_per_atom": 6.0, "centre_eV": -14.22, "lower_mark_eV": -14.6, "upper_mark_eV": -13.8}, "Au 5d": {"electrons_per_atom": 9.8, "centre_eV": -4.52, "lower_mark_eV": -5.2, "upper_mark_eV": -3.9}, "Sn 5s": {"electrons_per_atom": 1.7, "centre_eV": -6.78, "lower_mark_eV": -7.5, "upper_mark_eV": -3.3}, "Sn 5p": {"electrons_per_atom": 3.9, "centre_eV": -1.33, "lower_mark_eV": -4.9, "upper_mark_eV": -0.3}}, "states_at_the_fermi_level_per_eV_per_atom": 0.65, "mean_states_per_eV_per_atom_in_ranges_from_the_fermi_level": {"−1.5 to 0 eV": 0.53, "−0.3 to 0 eV": 0.61, "0 to 0.3 eV": 0.7, "0 to 1.5 eV": 0.96}, "shares_at_the_fermi_level_percent": {"Ba 5d": 55, "Sn 5p": 18, "Au 5d": 3, "the rest": 24}, "states_at_the_fermi_level_per_eV_per_atom_of_its_element": {"Ba 5d": 0.71, "Au 5d": 0.043, "Sn 5s": 0.017, "Sn 5p": 0.96}}, "ground_state": {"method": "r²SCAN", "program": "our DFT code", "energy_above_hull_meV_per_atom": 56, "magnetic_order": "none"}, "notes_on_the_results": {"notes": ["Within 1.5 eV of the Fermi level the density of states, per eV and atom and averaged over about 0.1 eV, is highest (1.25) at +1.30 eV. Within 1.5 eV of the Fermi level it is lowest (0.31) at the lower end of that range."]}, "run_times": {"this_property": ["Our DFT code, r²SCAN single point with density of states, 2 runs (8 atoms, 168 k-points, 1,176-point k-mesh for the density of states): 60 to 65 s each on 16 vCPUs (AMD EPYC).", "Of these, the runs added for the analysis of the shells (methods run: r²SCAN) used 16 vCPU-minutes.", "Of these, the runs added for the analysis of the Fermi level (methods run: r²SCAN) used 17 vCPU-minutes.", "A calculation may also rest on runs that weren't added for it."]}}